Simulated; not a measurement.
{"formula": "Th3AmO8", "space_group": "R-3m", "property": "effective masses", "method": {"name": "r²SCAN without spin–orbit coupling or phonons, as the bare bands' conductivity masses, averaged over each edge's carriers at 300 K", "program": "The DFT code and BoltzTraP2 26.3.1"}, "notes": ["A carrier's mass is the harmonic mean over directions.", "The distance to the next band is the least at one k-point, among the states within 0.1 eV of the edge.", "The masses are averaged over magnetic domains.", "The moments are held in their order, which a real crystal may have lost at 300 K. Another order, even of nearly the same energy, can halve or double a heavy mass.", "Values are capped at 50 mₑ. A heavier mass is only rough, and the interpolation's noise can make it far too light.", "In reality an actinide's 5f bands are much changed by spin–orbit coupling and by correlation, which are left out, so the figures for any edge that is made of them are only a rough guide.", "The remaining notes are on the crystal's structure and ground state.", "Nearly all the compounds of Am from which the hull is built are copies of like elements' compounds, so a missing competing phase is likelier than usual.", "A partly filled 5f shell has several states in r²SCAN, and a calculation can end in one that is up to 0.1 eV per atom above the lowest, with another gap and another ranking of the magnetic orders. In our tests against measurement, r²SCAN bound trivalent americium too weakly, by about 0.8 eV for each Am atom, and tetravalent by 0.4. So it can make americium divalent where it really isn't.", "r²SCAN puts the filled 5f levels of americium too high and the empty ones too low, so the real gap may be much wider than r²SCAN's, as it was by 1.5 to 2 eV in our tests of three dioxides.", "r²SCAN can choose the wrong magnetic order, or give one to a crystal that really has none."], "caution": "Some of these results are doubtful; see the notes after them.", "values": {"electron_mass_mₑ": 17, "electron_masses_by_direction_mₑ": {"in the ab plane": 11, "along c": "over 50"}, "electron_density_of_states_mass_mₑ": 13, "effective_density_of_conduction_states_at_300_K_per_cm3": 1.2e+21, "distance_to_the_next_conduction_band_of_its_spin_eV": 0.69, "hole_mass_mₑ": 3.7, "hole_masses_by_direction_mₑ": {"in the ab plane": 2.4, "along c": "over 50"}, "hole_density_of_states_mass_mₑ": 5.0, "effective_density_of_valence_states_at_300_K_per_cm3": 2.8e+20, "distance_to_the_next_valence_band_of_its_spin_eV": 0.14}, "structure": {"cell": {"a": 3.945, "c": 38.091}, "sites": [["Th", "3a", 0, 0, 0], ["Th", "6c", 0, 0, 0.2479], ["Am", "3b", 0, 0, 0.5], ["O", "6c", 0, 0, 0.0641], ["O", "6c", 0, 0, 0.1857], ["O", "6c", 0, 0, 0.312], ["O", "6c", 0, 0, 0.4402]], "relaxed_in": "r²SCAN", "starting_structure": "a guess, made by putting other elements into another crystal's structure, with its cell estimated from like compounds, by learned potentials and a fit to DFT's volumes"}, "ground_state": {"method": "r²SCAN", "program": "dft", "energy_above_hull_meV_per_atom": 21, "magnetic_order": "antiferromagnetic"}, "notes_on_the_results": {"notes": ["Electrons: 11.2 mₑ in the ab plane and 6100 along c, with a harmonic mean of 16.7. Their density-of-states mass, with all bands and valleys, is 12.9 mₑ. At the edge's own wavevector, the next band of its spin lies 1.02 eV higher. Among the states within 0.1 eV of the edge, that vertical distance falls to about 0.69 eV.", "Holes: 2.43 mₑ in the ab plane and 49000 along c, with a harmonic mean of 3.65. Their density-of-states mass, with all bands and valleys, is 4.97 mₑ. At the edge's own wavevector, the next band of its spin lies 0.28 eV lower. Among the states within 0.1 eV of the edge, that vertical distance falls to about 0.14 eV.", "The gap of these bands, 0.41 eV, is well under HSE06's, 2.22, so their edges may be other states than the real ones, or have other shapes.", "The magnetic cell is twice as large as the crystal's primitive cell. That folds the bands, so the next band can be the same one, brought from another wavevector.", "The remaining notes are on the crystal's structure and ground state.", "The ground state's moments on americium are the spins alone, without the orbital moments that spin–orbit coupling brings. The real moments on americium, and their order, may be quite different, or they may vanish.", "Against the structure on which the magnetic orders were first compared, the lowest one's relaxation strains the crystal by up to 1.5% and shifts atoms by up to 0.04 Å."], "on_the_method": {"known_error": "We have no test on magnets or on bands as narrow as its electrons' and holes', whose masses depend strongly on the functional, and whose real carriers often hop as small polarons."}}, "run_times": {"this_property": ["r²SCAN single point with band energies, 5 runs (24 atoms, 120 k-points, spin-polarised): from 36 s (bands at 1 k-point) to 2.0 min (bands at 320 k-points) on 16 vCPUs, summing to 5.2 min.", "BoltzTraP2, band interpolation and Boltzmann transport (24 atoms, 6 bands, 173 irreducible k-points): 3 s on 4 vCPUs (AMD EPYC).", "Together these used 83 vCPU-minutes."]}}